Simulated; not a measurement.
{"formula": "Ag2MgNpS4", "space_group": "P2/m", "property": "refractive index and optical absorption", "method": {"name": "r²SCAN by independent particles, moved to HSE06's gap, without excitons, local fields, phonons or spin–orbit coupling", "program": "dft", "known_error": "We have no test on magnets, and in our tests on 54 other crystals with direct gaps over 1.2 eV, it missed the refractive index measured below the gap by 3% on average."}, "notes": ["In a magnet one shift for all transitions is crude, and those within an ion's own shell, which colour many such crystals, are missing. With Np, spin–orbit coupling could lower the edge by anything from almost nothing to about 1.2 eV, and no value from this spectrum is corrected for that. If p, d or f levels of Np form a band edge, spin–orbit coupling mixes them, which can brighten a weak or forbidden transition, though not one that parity forbids, and can shrink the spread between polarisations. r²SCAN misplaces the f levels of Np, so the transitions from or to them are unreliable.", "Spin–orbit coupling, which is left out, splits a partly filled f shell, and may change the gap and this spectrum markedly.", "The onsets share the error of HSE06's gap. We have no test on such magnets, and in our tests on four magnetic dioxides of actinides HSE06 missed the measured gap by 0.3 eV on average.", "The remaining notes are on the crystal's structure and ground state.", "A partly filled 5f shell has several states in r²SCAN, and a calculation can end in one that is up to 0.1 eV per atom above the lowest, with another gap and another ranking of the magnetic orders.", "The ground state's moments on neptunium are the spins alone, without the orbital moments that spin–orbit coupling brings. The real moments on neptunium, and their order, may be quite different, or they may vanish.", "r²SCAN puts the filled 5f levels of neptunium too high and the empty ones too low, so the real gap may be much wider than r²SCAN's.", "r²SCAN can choose the wrong magnetic order, or give one to a crystal that really has none."], "caution": "Some of these results are doubtful; see the notes after them.", "values": {"refractive_index_at_long_wavelengths": 2.73, "electronic_permittivity": 7.43, "refractive_index_at_589_nm": 3.18, "refractive_index_at_589_nm_by_polarisation": {"at 41° from a": 3.02, "along b": 3.14, "at 22° from c": 3.37}, "birefringence_at_long_wavelengths": 0.184, "birefringence_at_589_nm": 0.351, "abbe_number": null, "onset_of_direct_absorption_at_1_per_μm_eV": 2.0, "onset_above_band_gap_eV": 0.19, "onset_of_direct_absorption_at_10_per_μm_eV": 2.39, "direct_absorption_at_589_nm_per_μm": 2.7, "efficiency_of_an_ideal_solar_cell_0.5_μm_thick_by_direct_absorption_percent": 20.5}, "structure": {"cell": {"a": 6.525, "b": 3.964, "c": 6.65, "beta": 109.03}, "sites": [["Ag", "1a", 0, 0, 0], ["Ag", "1f", 0, 0.5, 0.5], ["Mg", "1e", 0.5, 0.5, 0], ["Np", "1g", 0.5, 0, 0.5], ["S", "2m", 0.2681, 0, 0.765], ["S", "2n", 0.2615, 0.5, 0.2496]], "relaxed_in": "r²SCAN", "starting_structure": "a calculated one from the Alexandria database"}, "ground_state": {"method": "r²SCAN", "program": "dft", "energy_above_hull_meV_per_atom": 43, "magnetic_order": "antiferromagnetic"}, "notes_on_the_results": {"notes": ["Every transition is moved up by 0.85 eV, which makes the least direct gap 1.88 eV, as in HSE06. The band gap in HSE06 is 1.82 eV, and without phonons nothing is absorbed between the two.", "The transition across r²SCAN's least direct gap is forbidden or nearly so: its Kane energy 2|p|²/m is under 0.01 eV. The first transition at that point whose mean Kane energy is 1 eV or more lies 2.77 eV higher.", "Some polarisation reaches 1 per μm at 1.98 eV, and at 2.10 eV all of them do, a spread of 0.12 eV. The first polarisation lies at 14° from a and the last along b, 90° apart.", "Up to 9 eV, the mean ε₂, smoothed by 0.1 eV, has peaks of 4.7 at 2.9 eV and 9.3 at 7.0 eV.", "Light of 589 nm lies above the direct gap, so the index there is the real part of a complex one, which we haven't tested and which can change fast with the wavelength. The mean index rises by 0.2119 from 656 to 486 nm, for an Abbe number of 10.3, which doesn't count, since the crystal absorbs at or near those wavelengths.", "Sunlight (AM1.5G) offers 19.2 mA/cm² above the band gap of 1.82 eV, of which a film 500 nm thick on a mirror, with no reflection at its front, absorbs 14.7 by direct transitions. With only the radiative loss of a perfect absorber with that gap, a film's efficiency would be 20.5%."]}, "run_times": {"this_property": ["HSE06 single point with band energies, 2 runs (16 atoms, 30 k-points, bands at 8 k-points, spin-polarised): 8.4 to 14 min each on 16 vCPUs.", "PBEsol+U single point, 3 runs (16 atoms, 9 k-points, spin-polarised): 14 to 72 s each on 4 vCPUs (Intel Xeon), summing to 1.8 min.", "PBEsol+U search for the lowest filling of the orbitals (16 atoms, 9 k-points, spin-polarised, light settings): 3.3 min on 4 vCPUs (Intel Xeon).", "r²SCAN single point with independent-particle optics, 2 runs (16 atoms, 126 k-points, spin-polarised): 5.3 min (1 k-point for the optics, 47 empty bands) and 20 min (87 empty bands, k·p interpolation between the k-points) on 16 vCPUs (Intel Xeon).", "Together these used 13 vCPU-hours."]}}